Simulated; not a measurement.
{"formula": "MgNi4O8", "space_group": "R-3m", "property": "surface energy and band edges", "of": {"face": "(0 1 -1 5)", "termination": "half a plane of MgNi, with 2 O at 0.42 Å beneath it as cut"}, "method": {"name": "r²SCAN+U (U = 2.4 eV on Ni) on a slab", "program": "dft"}, "notes": ["The cut leaves half of one plane on each side, and a face that ends in a whole plane can have very different values.", "The cut breaks 16.8 Ni–O (1.87 to 2.06 Å) and 5.6 Mg–O (2.03 Å) bonds per nm², for the two new faces together.", "With a U, the d or f electrons at a face may have several states, and no other was sought.", "The slab is bare and stoichiometric. A learned potential (PET-OMat) chose its cut and starting positions, from which r²SCAN+U relaxed it, with its middle held.", "The remaining notes are on the crystal's structure and ground state.", "In our tests on oxides of divalent Mn or Ni, the gap in r²SCAN with a U was mostly too narrow, by up to 1.8 eV.", "r²SCAN+U can choose the wrong magnetic order, or give one to a crystal that really has none."], "caution": "Some of these results are doubtful; see the notes after them.", "values": {"surface_energy_J_per_m2": null, "ionisation_energy_eV": null, "electron_affinity_eV": null}, "structure": {"cell": {"a": 5.657, "c": 14.46}, "sites": [["Mg", "3a", 0, 0, 0], ["Ni", "3b", 0, 0, 0.5], ["Ni", "9e", 0.5, 0, 0], ["O", "6c", 0, 0, 0.2679], ["O", "18h", 0.1535, 0.8465, 0.5972]], "relaxed_in": "r²SCAN+U (U = 2.4 eV on Ni)", "starting_structure": "a calculated one from the Materials Project", "slab": {"atoms": 208, "thickness_A": 19.9, "surface_cell": {"a": 5.66, "b": 18.96, "gamma": 90.0}}}, "ground_state": {"method": "r²SCAN+U", "program": "dft", "energy_above_hull_meV_per_atom": 57, "magnetic_order": "antiferromagnetic"}, "notes_on_the_results": {"notes": ["The slab, or the cell that it's set against, may not have kept the crystal's state of spins and orbitals, since the slab has under a quarter of that cell's gap. So its figures are unreliable, and none is given as a value."], "on_the_method": {"known_error": "None applies, since it gives no value."}}, "run_times": {"this_property": ["The learned potential PET-OMat, first guess at the structure, which DFT may not use (26 atoms): 8 s on 4 vCPUs (AMD EPYC).", "The learned potential PET-OMat, screening and relaxations of candidate slabs, 7 runs: from 9 s (at most 96 atoms) to 7.4 min (at most 200 atoms, 8 faces) on 16 vCPUs, summing to 17 min.", "r²SCAN+U single point, 17 runs (spin-polarised): from 20 s (26 atoms, 120 k-points) to 39 min (130 atoms, 50 k-points, cell with vacuum) on 16 vCPUs, summing to 2.5 h.", "r²SCAN+U single point, 2 runs (26 atoms, 48 k-points, spin-polarised): 81 to 92 s each on 4 vCPUs (Intel Xeon).", "r²SCAN+U relaxation in a fixed cell, 7 runs (spin-polarised, cell with vacuum): from 3.1 min (130 atoms, 3 k-points, 7 steps) to 22 min (208 atoms, 14 k-points, 6 steps) on 16 vCPUs, summing to 79 min.", "r²SCAN+U single point with band energies, 3 runs (spin-polarised, cell with vacuum): from 9.9 min (130 atoms, 15 k-points, bands at 18 k-points) to 34 min (208 atoms, 30 k-points, bands at 13 k-points) on 16 vCPUs (Intel Xeon), summing to 66 min.", "r²SCAN+U single point with band energies (26 atoms, 32 k-points, bands at 1 k-point, spin-polarised): 45 s on 4 vCPUs (Intel Xeon).", "HSE06 single point (26 atoms, 32 k-points, spin-polarised): 54 s on 16 vCPUs (AMD EPYC).", "HSE06 single point, 2 runs (spin-polarised, cell with vacuum): 11 min (78 atoms, 6 k-points) and 26 min (104 atoms, 3 k-points) on 16 vCPUs (Intel Xeon).", "Together these used 93 vCPU-hours.", "These runs were for 4 cuts of its faces together."]}}